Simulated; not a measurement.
{"formula": "Ti(SO4)2", "space_group": "R3", "property": "Bader charges", "method": {"name": "r²SCAN, with Bader's analysis of the density", "program": "our DFT code", "known_error": "In our tests on over 100 crystals, our DFT code's and VASP's mean charges of an element differed by 0.01 e in the median, and by about 0.3 e at most, in perchlorates, where our DFT code's match a calculation with all the electrons."}, "notes": ["A Bader charge is not an oxidation state: in a salt it's usually smaller, and in an alloy it also counts how the atoms share the space.", "Our own script averages the atoms' charges, and gives any maximum of the density on a bond between two like atoms of a non-metal or metalloid to those atoms.", "The remaining notes are on the crystal's structure and ground state.", "The gap in r²SCAN is typically 20 to 30% too narrow, by our tests."], "caution": "The crystal's structure or ground state is in some doubt; see the notes after the results.", "structure": {"cell": {"a": 8.244, "c": 22.873}, "sites": [["Ti", "3a", 0, 0, 0], ["Ti", "3a", 0, 0, 0.1995], ["Ti", "3a", 0, 0, 0.5015], ["S", "9b", 0.0056, 0.2969, 0.1027], ["S", "9b", 0.0532, 0.6666, 0.2694], ["O", "9b", 0.0341, 0.2103, 0.0486], ["O", "9b", 0.0421, 0.8291, 0.2441], ["O", "9b", 0.0787, 0.8602, 0.5539], ["O", "9b", 0.1491, 0.6715, 0.6147], ["O", "9b", 0.1522, 0.4447, 0.4281], ["O", "9b", 0.1689, 0.7233, 0.3194], ["O", "9b", 0.1857, 0.4518, 0.8153], ["O", "9b", 0.2016, 0.4422, 0.1217]], "relaxed_in": "r²SCAN", "starting_structure": "a calculated one from the Materials Project"}, "values": {"mean_charges_e": {"Ti": 2.45, "S": 4.1, "O": -1.33}, "mean_basin_volumes_Å3": {"Ti": 6.9, "S": 3.6, "O": 15.6}}, "ground_state": {"method": "r²SCAN", "program": "our DFT code", "energy_above_hull_meV_per_atom": 22, "magnetic_order": "none"}, "notes_on_the_results": {"notes": ["The basins leave out 7% of the cell, where the density is under 0.001 electrons per bohr³.", "The remaining notes are on the crystal's structure and ground state.", "The crystal lies 22 meV per atom above another structure of this formula, one from our own calculations in space group P-3."]}, "run_times": {"this_property": ["Our DFT code, r²SCAN single point with Bader charges (33 atoms, 98 k-points): 22 s on 16 vCPUs (AMD EPYC)."]}}